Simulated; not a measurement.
{"formula": "YScGe2O7", "space_group": "C2", "property": "Seebeck coefficient against doping and temperature", "of": {"carriers": "electrons"}, "method": {"name": "Boltzmann equation at a constant relaxation time, on r²SCAN's bands with spin–orbit coupling", "program": "The DFT code and BoltzTraP2 26.3.1", "known_error": "In our only tests with gaps over 1 eV in r²SCAN, on three oxides and TiCoSb, whose gaps reach 2.2 eV, it fell short of all 14 measured coefficients, typically by a third."}, "notes": ["BoltzTraP2 interpolated the bands from 196 k-points that symmetry leaves distinct, and misses further points near the edges by about 1 meV.", "Each mass is that of one parabolic band with as many electrons and the same conductivity or Seebeck coefficient.", "The values without an axis are for grains of all orientations side by side. In so low a symmetry the axes are the conductivity's principal ones, which are found anew at each doping and temperature.", "While one sign of carrier conducts, the coefficient depends on how the relaxation time changes with energy, and not on its length. The second set of values has scattering in proportion to the density of states, which in doped crystals missed measurements by more, nearly always falling short, and sometimes had the wrong sign.", "The highest power factor is sought among the dopings of 10¹⁷ to 10²¹ per cm³ that give the coefficient the carriers' own sign, and leave the Fermi level within 0.5 eV of the gap.", "Doping only moves the Fermi level in the static crystal's bands, which is crude at 10²¹ per cm³. Phonon drag and polarons are left out, and whether the crystal can be so doped or so heated isn't calculated.", "The remaining notes are on the crystal's structure and ground state.", "The gap in r²SCAN is typically 20 to 30% too narrow, by our tests."], "caution": "Some of these results are doubtful; see the notes after them.", "structure": {"cell": {"a": 6.824, "b": 8.824, "c": 4.885, "beta": 101.49}, "sites": [["Y", "2a", 0, 0, 0], ["Sc", "2a", 0, 0.6088, 0], ["Ge", "4c", 0.2279, 0.292, 0.4137], ["O", "2b", 0, 0.2335, 0.5], ["O", "4c", 0.1023, 0.7995, 0.2692], ["O", "4c", 0.214, 0.4584, 0.2174], ["O", "4c", 0.2384, 0.6359, 0.7938]], "relaxed_in": "r²SCAN", "starting_structure": "a calculated one from the Alexandria database"}, "values": {"net_doping_per_cm3": [1e+18, 1e+19, 1e+20, 1e+21], "seebeck_coefficient_microvolt_per_K": {"300 K": [-402, -211, -68, null], "600 K": [-492, -297, -124, null], "900 K": [-547, -350, -167, -53]}, "seebeck_coefficient_with_scattering_by_density_of_states_microvolt_per_K": {"300 K": [-351, -167, -41, null], "600 K": [-441, -247, -81, null], "900 K": [-491, -295, -115, 28]}, "seebeck_coefficient_by_axis_microvolt_per_K": {"best conducting": {"300 K": [-402, -212, -68, null], "600 K": [-494, -298, -125, null], "900 K": [-550, -354, -171, -69]}, "second": {"300 K": [-402, -211, -68, null], "600 K": [-492, -296, -123, null], "900 K": [-546, -350, -166, -51]}, "third": {"300 K": [-401, -211, -67, null], "600 K": [-491, -296, -122, null], "900 K": [-543, -346, -161, -26]}}, "conductivity_over_relaxation_time_1e18_per_ohm_m_s": {"300 K": [0.056, 0.56, 5.2, null], "600 K": [0.054, 0.53, 5.0, null], "900 K": [0.05, 0.5, 4.7, 26]}, "conductivity_over_relaxation_time_by_axis_1e18_per_ohm_m_s": {"best conducting": {"300 K": [0.066, 0.65, 6.1, null], "600 K": [0.063, 0.63, 6.0, null], "900 K": [0.059, 0.59, 5.6, 35]}, "second": {"300 K": [0.052, 0.51, 4.8, null], "600 K": [0.049, 0.49, 4.6, null], "900 K": [0.046, 0.46, 4.3, 23]}, "third": {"300 K": [0.051, 0.51, 4.7, null], "600 K": [0.049, 0.48, 4.5, null], "900 K": [0.045, 0.45, 4.2, 19]}}, "fermi_level_above_the_conduction_band_bottom_eV": {"300 K": [-0.06, 0.01, 0.15, null], "600 K": [-0.17, -0.04, 0.13, null], "900 K": [-0.3, -0.12, 0.1, 0.48]}, "conductivity_mass_in_electron_masses": {"300 K": [0.5, 0.51, 0.54, null], "600 K": [0.53, 0.53, 0.56, null], "900 K": [0.56, 0.57, 0.6, 1.1]}, "seebeck_mass_in_electron_masses": {"300 K": [0.49, 0.49, 0.5, null], "600 K": [0.5, 0.5, 0.5, null], "900 K": [0.5, 0.51, 0.51, 0.59]}, "highest_power_factor_over_relaxation_time_1e10_W_per_m_K2_s": {"300 K": 2.9, "600 K": 7.7, "900 K": 13}, "doping_at_that_power_factor_per_cm3": {"300 K": 3e+19, "600 K": 8e+19, "900 K": 1e+20}, "seebeck_coefficient_at_that_power_factor_microvolt_per_K": {"300 K": -131, "600 K": -141, "900 K": -146}, "gap_of_these_bands_eV": 4.82}, "ground_state": {"method": "r²SCAN", "program": "dft", "energy_above_hull_meV_per_atom": 7, "magnetic_order": "none"}, "notes_on_the_results": {"notes": ["The bands have a gap of 4.82 eV, against a gap of 4.82 eV without spin–orbit coupling.", "Within 0.3 eV of their bottom, the conduction bands have minima at Γ (one valley).", "A null Seebeck coefficient at one doping is where the Fermi level would lie over 0.5 eV beyond the gap, which wasn't calculated."]}, "run_times": {"this_property": ["r²SCAN+SOC single point with band energies, 3 runs (11 atoms, 75 k-points): from 13 s (bands at 46 k-points) to 19 s (bands at 89 k-points) on 16 vCPUs (AMD EPYC), summing to 48 s.", "BoltzTraP2, band interpolation and Boltzmann transport (11 atoms, 22 bands, 196 irreducible k-points): 15 s on 4 vCPUs (AMD EPYC).", "BoltzTraP2, band interpolation and search for valleys (11 atoms, 22 bands, 196 irreducible k-points): 5 s on 4 vCPUs (AMD EPYC).", "Together these used 14 vCPU-minutes."]}}